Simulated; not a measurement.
{"formula": "NiI2F2", "space_group": "Cmmm", "property": "optical response and colour of a metal", "method": {"name": "r²SCAN+U+rVV10 (U = 2.4 eV on Ni)", "program": "dft", "known_error": "In our tests on 21 metals, its reflectance near 633 nm missed the measured one by 4 percentage points in the median, but by 19 to 28 in copper, TiN and AuAl₂, and in an earlier test by 38 in VN."}, "notes": ["The spectrum is that of independent particles, without local fields or spin–orbit coupling. The free electrons' damping isn't calculated, but taken as 0.1 eV. The transitions between bands are smeared by 0.1 eV, and their lifetimes, which would smooth peaks and dips, are left out.", "These are the figures of the magnetic order that is given, and can change much with that order. The plasma energy and colour can be far off if the moments are false.", "The lowest plasmon is taken as the first energy at which ε₁ rises through zero with an ε₂ under 2, or under 5 if that zero is sharp. The strongest peak of energy loss can lie far higher.", "The remaining notes are on the crystal's structure and ground state.", "r²SCAN+U+rVV10 can choose the wrong magnetic order, or give one to a crystal that really has none."], "caution": "The crystal's structure or ground state is in some doubt; see the notes after the results.", "structure": {"cell": {"a": 6.277, "b": 7.861, "c": 3.976}, "sites": [["Ni", "2a", 0, 0, 0], ["I", "4j", 0, 0.2474, 0.5], ["F", "4g", 0.2876, 0, 0]], "relaxed_in": "r²SCAN+U+rVV10 (U = 2.4 eV on Ni)", "starting_structure": "a calculated one from the Open Quantum Materials Database"}, "values": {"unscreened_plasma_energy_of_free_electrons_eV": 4.7, "least_unscreened_plasma_energy_over_polarisations_eV": 2.23, "polarisation_of_plasmon_and_onset": "along a", "lowest_plasmon_eV": 5.15, "interband_onset_eV": null, "reflectance_percent": {"450 nm": 46, "550 nm": 42, "633 nm": 37, "650 nm": 37}, "permittivity_at_633_nm": {"ε1": -3.4, "ε2": 2.5}, "interband_ε2": {"0.5 eV": 7.4, "0.75 eV": 5.6, "1 eV": 6.7, "1.25 eV": 5.5, "1.5 eV": 3.9, "2 eV": 1.9, "3 eV": 3.3, "5 eV": 0.9}, "plasmonic_quality_−ε1/ε2_at_633_nm": 1.3, "colour_CIELAB": {"L*": 70, "a*": -5, "b*": -4, "C*": 7}, "sunlight_absorbed_by_an_opaque_piece_percent": 54, "daylight_through_a_10_nm_film_percent": 62, "width_of_hyperbolic_range_eV": 1.02, "absorption_of_a_small_sphere_in_water_um2_per_um3": {"400 to 700 nm": 22, "700 to 1350 nm": 10}, "mean_interband_ε2_from_800_to_2500_nm": 5.6}, "ground_state": {"method": "r²SCAN+U+rVV10", "program": "dft", "energy_above_hull_meV_per_atom": 492, "magnetic_order": "ferromagnetic"}, "notes_on_the_results": {"notes": ["A reflectance is a flat surface's at normal incidence, and the colour is that of its mirror reflection in daylight. They and ε are means over polarisations. The film is free-standing, and the sunlight is AM1.5G. The sphere is far smaller than the wavelength, and a value for a range is a mean over photon energy.", "The crystal is so anisotropic that the film is calculated from the whole tensor of ε, and not from its mean. The film's value is the daylight that passes through flat grains which are much wider than the wavelength, averaged over all their orientations, for unpolarised light that falls face on. A single crystal 10 nm thick would pass 47 to 81%, depending on its orientation. A film whose grains are far smaller than its thickness would pass 55%, by Bruggeman's effective medium. We haven't tested either model of the grains against a measured film, and grains of a size between them can give a value outside both.", "The free electrons' plasma energy is 4.70 eV (7.5 along a, 2.3 along b and 2.2 along c). The plasmon is given for light polarised along a, where the crystal conducts best. With the transitions between bands, the lowest plasmon lies at 5.15 eV, where that polarisation's ε₁ rises through zero and ε₂, with the free electrons' part, is 0.73. By axis, the lowest plasmons are: 5.15 eV along a, none under 8 eV (a zero at 0.79 eV is too damped) along b and 1.51 eV (a zero at 0.71 eV is too damped) along c.", "Up to 8 eV, the mean ε₂ of the transitions between bands has local peaks of 4.6 at 2.7 eV and 4.9 at 3.5 eV. For light polarised along a, the ε₂ of the transitions between bands is already over 1 at 0.3 eV, the lowest energy that is looked at, so no onset is given. But it falls under 1 higher up. Counting only energies below 5 eV, it stays there longest from 4.25 eV, and that stretch ends at 5.76 eV. A clear window, in which it stays under 1 just above the plasmon, is looked for only where the plasmon lies under 5 eV.", "At 633 nm, by axis, ε is −17 + 4.8i along a, 3.1 + 1.4i along b and 3.8 + 1.3i along c. Depending on the polarisation, it reflects 88% along a, 10% along b and 12% along c, a contrast of 79 points by the unrounded values.", "Between 0.5 and 5 eV, a small sphere of it in water absorbs with its most prominent peak at 3.84 eV, where its cross-section for each volume is 119 μm² per μm³ and ε is −3.2 + 1.5i for the polarisation that absorbs most. The sphere's plasmon needs ε₁ near −3.5 and a small ε₂.", "From 1.59 eV to 2.61 eV the crystal is hyperbolic: ε₁ is negative for one polarisation and positive for another, and in both larger in size than ε₂. The loss matters least at 2.24 eV, where ε is −12 + 2.5i along a, 5.2 + 0.48i along b and 6.3 + 1.1i along c. Its lower end is set by the positive ε₁, and just beyond it ε is 0.96 + 1.0i along c. Its upper end is set by the positive ε₁, and just beyond it ε is 5.8 + 5.8i along c. The next widest such range is from 4.18 to 4.81 eV.", "The remaining notes are on the crystal's structure and ground state.", "The crystal comes out as a metal with its U, which suits insulators: a U favours moments, and an order of charges or orbitals that would open a gap can be missed."]}, "run_times": {"this_property": ["r²SCAN+U+rVV10 single point with independent-particle optics (5 atoms, 1,024 k-points, 69 bands, k·p interpolation between the k-points, spin-polarised): 63 s on 16 vCPUs (Intel Xeon)."]}}